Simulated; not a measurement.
{"formula": "ScHfCo2Al4", "space_group": "Amm2", "property": "core-level shift in X-ray photoemission", "of": {"line": "Al 2p", "reference": "aluminium, in space group 225"}, "method": {"name": "r²SCAN without spin–orbit coupling, with a core electron lifted to the Fermi level on one atom in a supercell of 48 atoms, and the valence electrons relaxed (ΔSCF). Our own script subtracts the reference crystal's result", "program": "VASP 6.6.1", "known_error": "In our tests on 43 lines of metals it missed the measured shifts by 0.3 eV on average, and Pd's and Pt's in intermetallics were about 0.6 too high."}, "notes": ["The sites of Al are numbered as the structure lists them, and a value without a site is the mean over its atoms.", "A positive shift is a higher binding energy than the reference's. The initial-state part is from the level's depth in the ground state, and the screening part is positive where the hole is screened less well than in the reference. Satellites, vibrations and surfaces are left out.", "The level's depth is from the crystal's own cell, and the screening part from two runs of the supercell with the same settings, with the hole and without. There the hole's atom is a species of its own, and the others may have softer PAW files.", "The reference was calculated at its measured structure.", "The remaining notes are on the crystal's structure and ground state.", "r²SCAN puts the magnetic metals Cr, Fe and Co too low in energy beside many of their compounds, so one that has been made can seem unstable, most of all where that element is among its competing phases."], "values": {"binding_energy_from_the_fermi_level_eV": 71.5, "binding_energy_shift_eV": -1.2, "initial_state_part_eV": -1.42, "screening_part_eV": 0.22, "binding_energy_from_the_fermi_level_by_site_eV": {"Al1": 71.51, "Al2": 71.5}, "binding_energy_shift_by_site_eV": {"Al1": -1.19, "Al2": -1.2}, "initial_state_part_by_site_eV": {"Al1": -1.42, "Al2": -1.42}, "screening_part_by_site_eV": {"Al1": 0.23, "Al2": 0.21}, "counted_from": "the Fermi level", "reference_counted_from": "the Fermi level"}, "structure": {"cell": {"a": 6.703, "b": 3.953, "c": 9.336}, "sites": [["Sc", "2a", 0, 0, 0], ["Hf", "2b", 0.5, 0, 0.1324], ["Co", "2a", 0, 0, 0.276], ["Co", "2b", 0.5, 0, 0.8557], ["Al", "4c", 0.198, 0, 0.7156], ["Al", "4c", 0.3027, 0, 0.4176]], "relaxed_in": "r²SCAN", "starting_structure": "a calculated one from the Open Quantum Materials Database"}, "ground_state": {"method": "r²SCAN", "program": "our DFT code", "energy_above_hull_meV_per_atom": 33, "magnetic_order": "none"}, "run_times": {"this_property": ["VASP, r²SCAN ground state with its core levels, 2 runs: 12 s (1 atom, 23×23×23 k-mesh) and 4.3 min (8 atoms, 800 k-points) on 16 vCPUs (AMD EPYC).", "VASP, r²SCAN ΔSCF core-level binding energy from a ground state and a core-hole run, 3 runs: from 77 s (27 atoms, 4×4×4 k-mesh) to 27 min (48 atoms, 32 k-points) on 16 vCPUs (AMD EPYC), summing to 44 min.", "Together these used 13 vCPU-hours.", "Its runs, timed or not, include those on its reference."]}}